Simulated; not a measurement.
{"formula": "Ag5SbS4", "space_group": "Cmc2_1", "property": "relaxed structure and ground state", "method": {"name": "PBE+D3", "program": "dft", "in_general": "The crystal is relaxed with density functional theory in a plane-wave PAW code, using PBE+D3, with spin. That is PBE, a GGA functional, with the D3(BJ) correction for dispersion forces. DFT starts from a learned potential's guess (PET-MAD or PET-OMat) where that lies near the starting structure, and from the starting structure too where the guess goes far. A few collinear magnetic orders are tried wherever a moment survives, and the relaxation keeps the starting symmetry unless such an order lowers it. All this is at 0 K, for perfectly ordered crystals, without zero-point energy, spin–orbit coupling or a Hubbard U."}, "values": {"volume_Å3_per_atom": 20.02, "density_g_per_cm3": 6.55, "formation_energy_eV_per_atom": -0.106, "band_gap_eV": 0.65, "least_direct_gap_eV": 0.69, "magnetic_order": "none"}, "structure": {"cell": {"a": 7.761, "b": 12.302, "c": 8.388}, "sites": [["Ag", "4a", 0, 0.1524, 0], ["Ag", "8b", 0.191, 0.0657, 0.3057], ["Ag", "8b", 0.1827, 0.3762, 0.1325], ["Sb", "4a", 0, 0.3286, 0.5577], ["S", "4a", 0, 0.0352, 0.6126], ["S", "4a", 0, 0.4866, 0.938], ["S", "8b", 0.2329, 0.2661, 0.3781]], "relaxed_in": "PBE+D3", "starting_structure": "a measured one from the Crystallography Open Database", "before_relaxation": {"space_group": "Cmc2_1", "cell": {"a": 7.833, "b": 12.458, "c": 8.527}, "sites": [["Ag", "4a", 0, 0.1451, 0], ["Ag", "8b", 0.1861, 0.0648, 0.3393], ["Ag", "8b", 0.1856, 0.3769, 0.1554], ["Sb", "4a", 0, 0.3309, 0.5687], ["S", "4a", 0, 0.0276, 0.6461], ["S", "4a", 0, 0.4858, 0.964], ["S", "8b", 0.2294, 0.267, 0.4008]]}}, "measured": ["Measured at an unlisted temperature: a = 7.833 Å, b = 12.458 Å and c = 8.527 Å (Leitl et al., Mineralogical Magazine, 2009; COD 9013429). The relaxed volume is 3.8% smaller. In the measured cell, the relaxed fractional coordinates put every atom within 0.22 Å of its measured place."], "notes_on_the_results": {"notes": ["Relaxed Ag₅SbS₄: space group Cmc2_1, 20 atoms in the primitive cell, 20.02 Å³ per atom, 6.55 g/cm³", "Neighbours: Ag1 has 3 S (1 at 2.49 and 2 at 2.52 Å) and 2 Ag at 3.15 Å [AgS₃, with angles of 111 and 121°]. Ag2 has 4 S at 2.52 to 2.99 Å and 4 Ag at 2.92 to 3.15 Å. Ag3 has 4 S at 2.50 to 2.84 Å and 3 Ag (1 at 2.84, 1 at 2.92 and 1 at 3.00 Å) [AgS₄, with angles of 89 to 155°; 1 more S at 3.38 Å]. Sb has 3 S (2 at 2.48 and 1 at 2.49 Å) [SbS₃ trigonal pyramid]. S1 has 7 Ag at 2.49 to 2.99 Å. S2 and S3 have 1 Sb at 2.48 to 2.49 Å and 4 Ag at 2.50 to 2.84 Å. The shortest Ag–Sb distance is 3.43 Å.", "Formation energy: −0.106 eV per atom, from fcc Ag (space group Fm-3m), rhombohedral Sb (space group R-3m) and orthorhombic S₈ (space group Fddd).", "Magnetism: no moments survive from a start with parallel spins.", "Band gap (PBE+D3): 0.65 eV, indirect, from a point near k = (0, 1, 0.43) to Γ. The least direct gap is 0.69 eV, at Γ. Here k is in the reciprocal axes of the conventional cell."]}, "run_times": {"this_calculation": ["PBE+D3 single point, 3 runs (20 atoms): from 40 s (90 k-points) to 62 s (128 k-points) on 4 vCPUs (Intel Xeon), summing to 2.4 min.", "PBE+D3 relaxation (20 atoms, 48 k-points, 9 steps): 18 s on 16 vCPUs (AMD EPYC).", "PBE+D3 single point with band energies (20 atoms, 60 k-points, bands at 76 k-points): 29 s on 16 vCPUs (Intel Xeon).", "PBE+D3 single point with band energies, 2 runs (20 atoms, 60 k-points): 50 s (bands at 7 k-points) and 65 s (bands at 15 k-points) on 4 vCPUs (Intel Xeon).", "s-dftd3, D3 dispersion energies at several volumes (20 atoms): 1 s on 4 vCPUs (AMD EPYC).", "Together these used 30 vCPU-minutes."]}}